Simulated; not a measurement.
{"formula": "MnCuAu5", "space_group": "P4/mmm", "property": "relaxed structure and formation energy", "method": {"name": "r²SCAN", "program": "our DFT code", "known_error": "On magnetic metals in our tests, it missed measured formation enthalpies by 0.08 eV per atom and volumes by 2% on average. Its competing phases and elements may have used any of our builds. Put on one zero, their energies agreed within 0.13 meV per atom in nine of ten, but about one magnetic run in fifty ended in another state."}, "notes": ["A learned potential took the relaxation's first steps, and DFT finished it. No distortion of lower symmetry was looked for, except any that an order of spins or orbitals brings, so the crystal may be unstable against one.", "The values with spin–orbit coupling rest on a further run, with no atom moved and the spins started along c. All the others leave it out. In our tests on six compounds, our DFT code and VASP differed by 0.01 eV per atom on average in the coupling's effect on the formation energy.", "The hull is built from a list of measured and predicted phases of these elements, in the same method. Most of those were relaxed by a learned potential and then loosely by DFT, which in a few left the potential's cell as it was.", "In our tests the cohesive energies of 22 transition metals missed by 0.4 eV per atom on average, and a compound carries its elements' errors in proportion.", "The states at the Fermi level are averaged over about 0.1 eV.", "A label such as Au1 counts that element's sites, in the structure's order.", "The formation energy is relative to antiferromagnetic δ-Mn (lower in r²SCAN than its usual form), fcc Cu and fcc Au.", "Our list of phases has no other structure of this formula, so none was compared.", "r²SCAN can give a metal moments that are too large, or that the real one lacks, and can choose the wrong order."], "structure": {"cell": {"a": 4.11, "c": 7.094}, "sites": [["Mn", "1a", 0, 0, 0], ["Cu", "1d", 0.5, 0.5, 0.5], ["Au", "1c", 0.5, 0.5, 0], ["Au", "4i", 0, 0.5, 0.2812]], "relaxed_in": "r²SCAN", "before_relaxation": {"source": "a calculated one from the Alexandria database", "space_group": "P4/mmm", "cell": {"a": 4.238, "c": 6.911}, "sites": [["Mn", "1a", 0, 0, 0], ["Cu", "1d", 0.5, 0.5, 0.5], ["Au", "1c", 0.5, 0.5, 0], ["Au", "4i", 0, 0.5, 0.2795]]}}, "values": {"formation_energy_eV_per_atom": -0.113, "energy_above_hull_meV_per_atom": 45, "cohesive_energy_eV_per_atom": 3.58, "band_gap_eV": 0.0, "states_at_fermi_level_per_eV_per_atom": 0.23, "unenhanced_sommerfeld_coefficient_mJ_per_K2_per_mol_of_atoms": 0.55, "density_g_per_cm3": 15.29, "volume_Å3_per_atom": 17.12, "magnetic_order": "antiferromagnetic", "kind_of_order_is_decided_in_this_method": true, "net_moment_μB_per_formula_unit": 0.0, "formation_energy_with_spin_orbit_eV_per_atom": -0.124, "band_gap_with_spin_orbit_eV": 0.0, "states_at_fermi_level_with_spin_orbit_per_eV_per_atom": 0.23, "dimensions_of_bonding": 3, "is_polar": false, "nearest_neighbours_Å": {"Cu–Au": 2.58, "Au–Au": 2.86, "Mn–Au": 2.86}, "neighbours": {"Mn": "12 Au (8 at 2.86 and 4 at 2.91 Å) [cuboctahedron]", "Cu": "8 Au at 2.58 Å [cube]", "Au1": "8 Au at 2.86 Å and 4 Mn at 2.91 Å [cuboctahedron]", "Au2": "2 Cu at 2.58 Å (106° apart), 2 Mn at 2.86 Å and 7 Au (2 at 2.86, 4 at 2.91 and 1 at 3.10 Å)"}, "lowest_mixture_of_other_formulas": [{"formula": "MnAu4", "space_group": "I4/m", "share_of_atoms": 0.714, "formation_energy_eV_per_atom": -0.199, "structure_is_from": "the Materials Project"}, {"formula": "CuAu", "space_group": "P4/mmm", "share_of_atoms": 0.286, "formation_energy_eV_per_atom": -0.055, "structure_is_from": "the Materials Project"}], "energy_above_that_mixture_meV_per_atom": 45}, "notes_on_the_results": {"notes": ["Its electrons could fill whole bands, but these overlap the next by at least 1.65 eV."]}, "run_times": {"relaxation_and_ground_state": ["The learned potential PET-OMat, first guess at the structure, which DFT may not use (7 atoms): 11 s on 4 vCPUs (AMD EPYC).", "Our DFT code, r²SCAN single point, 10 runs (spin-polarised): from 9 s (7 atoms, 72 k-points) to 28 s (14 atoms, 192 k-points, light settings) on 4 vCPUs (AMD EPYC), summing to 3.5 min.", "Our DFT code, r²SCAN single point, 4 runs (14 atoms, spin-polarised): from 12 s (192 k-points, light settings) to 25 s (432 k-points) on 16 vCPUs (AMD EPYC), summing to 73 s.", "Our DFT code, r²SCAN relaxation, 3 runs (spin-polarised): from 10 s (7 atoms, 300 k-points, 5 steps) to 65 s (14 atoms, 432 k-points, 6 steps) on 16 vCPUs (AMD EPYC), summing to 97 s.", "Our DFT code, r²SCAN single point with band energies (14 atoms, 432 k-points, bands at 164 k-points, spin-polarised): 37 s on 16 vCPUs (AMD EPYC).", "Our DFT code, r²SCAN single point with density of states (14 atoms, 72 k-points, 576-point k-mesh for the density of states, spin-polarised): 23 s on 16 vCPUs (AMD EPYC).", "Our DFT code, r²SCAN+SOC single point with density of states (14 atoms, 72 k-points, 576-point k-mesh for the density of states): 82 s on 16 vCPUs (AMD EPYC).", "Together these used 98 vCPU-minutes."]}}